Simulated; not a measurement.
{"formula": "Cu6Hg3As4S12", "space_group": "R3", "property": "point defect", "of": {"defect": "Cu on As's site", "site": ["As", "9b", 0.1698, 0.1164, 0.9906]}, "method": {"name": "HSE06 supercell at one k-point, with the atoms held where r²SCAN left them after a search in PBEsol, and corrected for its size", "program": "VASP 6.6.1, with our DFT code for the band gap and the permittivities, our DFT code for the step to the valence-band top, and pydefect 0.10.1 for the correction", "known_error": "This sort of defect wasn't checked systematically, but donors' levels deeper than 0.1 eV were 0.3 eV from measured ones on average, and anion vacancies' 0.5 eV. Any check of this hybrid's levels against measurement, here or in the notes, used r²SCAN's step from the supercell's highest filled level to the valence-band top. None was repeated with the hybrid's own step, which is used here. That step is calculated in our DFT code, and is taken to be the same in VASP."}, "notes": ["Each charge's spin was chosen at a k-point that splits degenerate levels, and in PBEsol unless another came close there, so a higher one may be the true one. Only the nearest neighbours are listed, so longer bonds may be left out.", "The remaining notes are on the crystal's structure and ground state.", "r²SCAN puts Cu's and Ag's filled d levels too high, so such a compound's gap is typically 0.6 to 1.1 eV too narrow, and can close."], "caution": "Some of these results are doubtful; see the notes after them.", "values": {"host_band_gap_eV": 1.25, "stable_charges": [0, -1, -2], "further_charges_may_be_stable": true, "transition_levels": [{"charges": "0/-1", "above_valence_band_eV": null, "below_conduction_band_eV": null}, {"charges": "-1/-2", "above_valence_band_eV": 0.86, "below_conduction_band_eV": 0.39}]}, "structure": {"cell": {"a": 13.78, "c": 9.332}, "sites": [["Cu", "9b", 0.0347, 0.5964, 0], ["Cu", "9b", 0.0515, 0.1551, 0.6728], ["Hg", "9b", 0.109, 0.3638, 0.9971], ["As", "3a", 0, 0, 0.3093], ["As", "9b", 0.1698, 0.1164, 0.9906], ["S", "9b", 0.0386, 0.6099, 0.754], ["S", "9b", 0.0588, 0.1665, 0.4266], ["S", "9b", 0.11, 0.3448, 0.7197], ["S", "9b", 0.1933, 0.1295, 0.7486]], "relaxed_in": "r²SCAN", "starting_structure": "a measured one from the Crystallography Open Database"}, "ground_state": {"method": "r²SCAN", "program": "our DFT code", "energy_above_hull_meV_per_atom": 29, "magnetic_order": "none"}, "notes_on_the_results": {"notes": ["Charges from 0 to −4 were calculated, in a supercell of 50 atoms whose images lie 10.1 Å apart. There, at one mean-value k-point, away from Γ, VASP relaxed 18 defect structures with PBEsol, and then, with r²SCAN, the best at each charge that the defect held. A relaxation stops, often at its first step in the second functional, once it is predicted to gain under 4 meV more in the first or 8 meV in the second, and that gain is counted. One that runs out of steps may have up to 50 meV left. The size correction (after Kumagai and Oba) uses a static permittivity of 15.3 to 15.5 by axis, from our DFT code's perturbation theory with r²SCAN. That functional gives this crystal a direct gap of only 0.53 eV, so the permittivity is a rough one, from a coarse k-mesh that avoids the points of high symmetry. Of two sites it is on the one that is lowest at a charge of −2, by 0.05 eV in PBEsol. Its other charges were started only there, and on another site its levels may differ.", "VASP then ran HSE06 on five of the defect's structures and on the perfect cell, with the atoms held. Those are the states that were stable in r²SCAN or might become so, with any other spin that lay lowest in PBEsol but that neither of the two could hold, and the hybrid hasn't tested any other charge. The valence-band top is the perfect cell's highest level, moved by HSE06's own step from its k-point to the true top, and the gap of 1.2 eV is HSE06's by our DFT code. These values leave out spin–orbit coupling, which hardly changes the ground state's gap. The step from the perfect cell's highest filled level to the valence-band top is 0.28 eV, by two HSE06 runs in our DFT code on r²SCAN's structures: the perfect supercell at its one k-point, and the crystal's own cell on a k-mesh. Having only one k-point shifts that level, usually downwards through the exact exchange, and counting the step from it cancels that error.", "A carrier that is widely spread in r²SCAN isn't shown to be localised in the hybrid. In so small a cell its exchange with itself and the size correction then make its level too deep, so that isn't settled. In our tests such acceptors came out 0.15 to 0.35 eV deeper than measured.", "As the Fermi level rises through the gap, the defect's charge goes from 0 to −1, then −2. (0/−1) isn't settled, and came out 0.01 eV above the valence-band top and 1.24 eV below the conduction-band bottom. (−1/−2) lies 0.86 eV above the valence-band top and 0.39 eV below the conduction-band bottom. No positive state was found to be stable in the gap.", "Counting from the valence-band top, the study from r²SCAN's energies, in the same gap, has (0/−1) not settled; (−1/−2) at 0.97 eV.", "At a charge of −2, it has 3 S at 2.18 to 2.20 Å, where As had 3 S at 2.28 to 2.33 Å, and lies 0.8 Å off the site. At a charge of −1, with one unpaired electron and 50% of the atoms' spin on one Cu and one S, it has 3 S at 2.17 to 2.21 Å, where As had 3 S at 2.28 to 2.33 Å, and lies 0.8 Å off the site. At a charge of 0, it has 3 S at 2.17 to 2.21 Å, where As had 3 S at 2.28 to 2.33 Å, and lies 0.7 Å off the site.", "Where Cu has a partly filled d or f shell, its levels are less sure, since its structures and spins come from semilocal functionals, and a hybrid too can misplace such a shell. No run was made at a positive charge, since the search stops where PBEsol shows no level of the defect's own for more holes, so such a state isn't ruled out."]}, "run_times": {"this_property": ["Our DFT code, HSE06 single point with band energies (25 atoms, 28 k-points, bands at 2 k-points): 4.8 min on 16 vCPUs (AMD EPYC).", "Our DFT code, r²SCAN single point with band energies (25 atoms, 54 k-points, bands at 4 k-points): 15 s on 16 vCPUs (AMD EPYC).", "Our DFT code, r²SCAN DFPT permittivity and Born charges with their ground state (25 atoms, 3×3×3 k-mesh): 11 min on 16 vCPUs (AMD EPYC).", "Our DFT code, r²SCAN DFPT Γ-point phonons with their ground state (25 atoms, 3×3×3 k-mesh): 2.9 min on 16 vCPUs (AMD EPYC).", "pydefect, finite-size charge corrections, 23 runs: 2 to 3 s each on 4 vCPUs, summing to 53 s.", "Our DFT code, HSE06 single point of the perfect supercell for the step to the valence-band top (50 atoms, 1 k-point): 24 s on 16 vCPUs (Intel Xeon).", "Our DFT code, HSE06 single point with band edges for the step to the valence-band top (25 atoms, 64 k-points): 1.9 min on 16 vCPUs (Intel Xeon).", "Its runs, timed or not, include those on the perfect crystal, and the semilocal search for the defect's structures."]}}